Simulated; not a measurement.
{"fragment": "N2", "formula": "N2", "covered_by": "chd*, 3 in the cell, or 1.9 a nm²", "abbreviations": {"chd": "1,3-cyclohexadiene, C6H8"}, "face": "Ru(0001)", "about": "Part of a network of reactions for the thermal atomic layer deposition of Ru on itself. The slab was cut from the crystal at rev-vdW-DF2's lattice (a = 2.711, c = 4.276 Å), and is 6.4 Å thick, with its lowest 50% of atoms held. In rev-vdW-DF2's tests of this slab with Cl, CO and an adatom, a finer k-mesh than the energies' moved an energy of adsorption by up to 0.01 eV (0.5%), a wider cell (where the site was the same) by 0.01 eV (0.6%), and more held layers by 0.07 eV (3.3%), where the percentages are of those energies' mean size.", "method": "Plane-wave PAW DFT in our DFT code. rev-vdW-DF2 made the structures and vibrations, from starts that learned potentials proposed, and r²SCAN+rVV10, optB88-vdW and RPBE are single points on those structures. optB88-vdW is close kin to rev-vdW-DF2, so their agreement shows little. RPBE has no dispersion, so it binds large fragments too weakly, to the slab and to each other. A star marks what is adsorbed. Energies are electronic, with no zero-point energy unless they say so. PET-MAD ran with D3 dispersion. The slab is Ru100, with its lowest 50 atoms held, in a cell of 1.59 nm² by 22.5 Å, with a dipole correction. Its k-mesh is 2×2 shifted for structures and 3×3 shifted for energies, which are extrapolated from a Gaussian smearing of 0.2 eV. Each energy had a search for lower electronic states. rev-vdW-DF2's also tested for a magnet, and the other methods have spin only where it found one. In a bond or a structure the slab's atoms are marked (s) and the layer's (l), and z is from the slab's highest atom under the layer alone. Atoms count as bonded within 1.22 times the sum of their covalent radii plus 0.1 Å, and hollows of different stacking aren't told apart. Wavenumbers are with the slab held still, so by the reduced mass the stretch of a bond to one of its atoms is too low, by up to about half where that atom is much the lighter. The layer is held still too, so the stretch of a heavy atom's bond to one of its light atoms can be several times too low. The layer's copies are spectators, and whatever the equation names is added to them. Every structure has that same count, which stay whole on the slab but are arranged anew, and its energy is taken against the layer alone, as its own search arranged it, which needn't be the lowest way. What is added can squeeze the spectators into the rest of a small cell, which can cost more than on a wide face at this coverage. Only a metal atom that is added, bare or in a complex, may bond to spectators, and not if one of its ligands is their like. Any other bond to one counts as another species, and so as another step. Whether such a layer would form, or last at a process's temperature, isn't tested here.", "the_layer_alone_in_rev-vdW-DF2": {"copies_by_their_bonds": {"C to 1 Ru (×3); C to 2 Ru; H to 1 Ru": 3}}, "known_errors": ["Against 9 binding energies of H, O and small molecules on Ru, Rh and Ir, derived from measurements, the mean absolute error was 0.33 eV (29% of the mean size) in rev-vdW-DF2, 0.49 (43%) in r²SCAN+rVV10, 0.33 (29%) in optB88-vdW and 0.29 (25%) in RPBE. In rev-vdW-DF2, all of them were too strong. RPBE's error is mostly that of NH₃ and two alkanes, which it binds too weakly or not at all. In rev-vdW-DF2, 7 differences between them of over 0.2 eV (0.61 on average) were 25% off, and 100% had the right sign. So rev-vdW-DF2 missed our pass mark (0.2 eV and 25%, with differences under 50% off and 85% right in sign). Trends between faces are barely tested. No measured case had a halogen, a precursor or a large ligand, or was on Mo or a compound.", "That check is of clean faces. Among spectators only two values were checked, water's binding among O on Ru and CO's barrier to burning among O on Rh (with 0.44 of a layer, against the measured 0.5), and the mean absolute error was 0.18 eV (20% of the mean size) in rev-vdW-DF2, 0.33 (37%) in r²SCAN+rVV10, 0.18 (21%) in optB88-vdW and 0.27 (30%) in RPBE. These are too few for a pass.", "A lower arrangement may exist. A fragment that is no step's reactant has seldom had such a start.", "Of 161 random states and tops on covered faces, a search twice as long from another seed found one lower by over 0.1 eV for 29 (18%), by 1.12 eV at most, and only a higher one for 25. It found one for 1 of the 2 that had none.", "In 14 random cases with no spin in the narrower cells, VASP's r²SCAN+rVV10 gave the saddles' heights over their two ends within 0.008 eV of this program's on average (1.0% of their mean size), and 0.04 eV at worst."], "search": "The learned potential PET-MAD relaxed 73 starts, and then 32 changes to the lowest. Another learned potential relaxed the lowest again. DFT relaxed 4 of the proposed structures.", "reaction": "N2(g) → N2*", "its_energy_eV": {"covered": {"rev-vdW-DF2": -0.79, "r²SCAN+rVV10": -0.75, "optB88-vdW": -0.86, "RPBE": -0.19, "range": "0.67 eV, 103% of their mean size (0.11 eV without RPBE)", "signs": "agree"}, "clean": {"rev-vdW-DF2": -0.74, "r²SCAN+rVV10": -0.84, "optB88-vdW": -0.73, "RPBE": -0.31}}, "rise_from_the_clean_face_eV": {"rev-vdW-DF2": -0.05, "r²SCAN+rVV10": 0.09, "optB88-vdW": -0.13, "RPBE": 0.12, "range": "0.25 eV, of values near zero (0.22 eV without RPBE)", "signs": "differ"}, "in_rev-vdW-DF2": {"bonded": "N to 1 Ru", "bonded_on_the_clean_face": "N to 1 Ru", "bonds_to_the_slab_Å": {"N2–Ru(s)": [1.94]}, "own_bonds_Å": {"N1–N2": 1.13}, "bader_charge_e": -0.34, "bader_charges_e": {"N1": -0.04, "N2": -0.3}, "work_function_eV": {"the_layer_alone": 3.68, "with_it": 4.09}, "wavenumbers_cm-1": "79 92 363 368 376 2057", "to_the_nearest_spectators_Å": ["N1–H(l) 2.69", "N2–H(l) 2.75", "N2–H(l) 3.36"], "structure_Å": "N1 0.00 0.00 3.03; N2 0.04 0.01 1.90; Ru(s) 0.06 0.02 -0.03; H(l) -2.59 -0.51 2.51; H(l) 1.80 -2.01 2.50; H(l) 0.63 3.29 2.24"}, "notes": ["Some of the clean face's values are from a cell of another width."], "run_times": ["a search for a fragment's layers with the learned potential PET-MAD (226 atoms): 4,389 s on 16 vCPUs (AMD EPYC).", "anneals by molecular dynamics, and relaxations with a learned potential, and not DFT (142 atoms): 111 s on one shared H100.", "relaxations with a learned potential, and not DFT, 2 runs (142 to 144 atoms): 1 s each on one shared H100.", "rev-vdW-DF2 relaxation of a slab in our DFT code, 8 runs (142 to 144 atoms): 220 to 849 s each on 16 vCPUs (AMD EPYC, Intel Xeon).", "rev-vdW-DF2 single point on a slab in our DFT code, with a search for lower electronic states, 4 runs (142 to 144 atoms): 122 to 2,532 s each on 16 vCPUs (AMD EPYC, Intel Xeon).", "a search for a fragment's poses with the learned potential PET-MAD (102 atoms): 145 s on 16 vCPUs (Intel Xeon).", "a search for a fragment's poses among spectators with the learned potential PET-MAD (144 atoms): 710 s on 16 vCPUs (Intel Xeon).", "r²SCAN+rVV10 single point on a slab in our DFT code, with a search for lower electronic states, 2 runs (142 to 144 atoms): 384 to 739 s each on 16 vCPUs (AMD EPYC, Intel Xeon).", "optB88-vdW single point on a slab in our DFT code, with a search for lower electronic states, 2 runs (142 to 144 atoms): 143 to 238 s each on 16 vCPUs (Intel Xeon).", "RPBE single point on a slab in our DFT code, with a search for lower electronic states, 2 runs (142 to 144 atoms): 170 to 202 s each on 16 vCPUs (Intel Xeon).", "rev-vdW-DF2 force constants of an adsorbate by finite differences in our DFT code (144 atoms): 586 s on 16 vCPUs (Intel Xeon)."]}